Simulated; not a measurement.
{"formula": "Rb3AlO3", "space_group": "C2/m", "property": "electronic permittivity and Born charges", "method": {"name": "HSE06 perturbation theory, with the ions held, on the structure from r²SCAN", "program": "dft", "known_error": "In our tests of HSE06 on 19 crystals without moments, the electronic permittivity was typically 2% from the measured one, and at worst 35% too low."}, "notes": ["The indices and the reflectance, at normal incidence, hold well below the gap and above the vibrations, and the polarisability is by Clausius and Mossotti's relation. A single permittivity is a mean over directions, and the single index and the reflectance follow from the mean electronic permittivity. The principal indices are listed lowest first, and the birefringence is their spread.", "Tensors have x along a and y in the plane of a and b, and a Born tensor is that of the atom at its site's listed position, with a row for each direction of the field. An element's sites are numbered in the structure's order.", "The structure's stability wasn't tested in HSE06.", "The remaining notes are on the crystal's structure and ground state.", "The gap in r²SCAN is typically 20 to 30% too narrow, by our tests."], "caution": "The crystal's structure or ground state is in some doubt; see the notes after the results.", "values": {"electronic_permittivity": 2.68, "refractive_index": 1.64, "principal_refractive_indices": [1.629, 1.633, 1.648], "birefringence": 0.019, "reflectance_below_the_gap": 0.058, "electronic_polarisability_Å3_per_formula_unit": 11.7, "electronic_permittivity_tensor": [[2.68, 0, 0.03], [0, 2.67, 0], [0.03, 0, 2.69]], "born_charges_e": [{"site": "Rb1", "mean": 1.21, "tensor": [[1.16, 0, -0.04], [0, 1.23, 0], [-0.05, 0, 1.24]]}, {"site": "Rb2", "mean": 1.18, "tensor": [[1.23, 0, -0.01], [0, 1.2, 0], [0, 0, 1.11]]}, {"site": "Rb3", "mean": 1.19, "tensor": [[1.35, 0, -0.05], [0, 1.02, 0], [-0.05, 0, 1.21]]}, {"site": "Al", "mean": 2.16, "tensor": [[2.05, 0, 0.51], [0, 2.21, 0], [0.53, 0, 2.22]]}, {"site": "O1", "mean": -1.89, "tensor": [[-2.1, 0, 0.04], [0, -1.46, 0], [0, 0, -2.1]]}, {"site": "O2", "mean": -1.93, "tensor": [[-1.84, -0.13, -0.23], [-0.15, -2.1, -0.13], [-0.22, -0.13, -1.84]]}]}, "structure": {"cell": {"a": 7.27, "b": 11.414, "c": 6.773, "beta": 104.38}, "sites": [["Rb", "4g", 0, 0.1974, 0], ["Rb", "4h", 0, 0.268, 0.5], ["Rb", "4i", 0.3701, 0, 0.1528], ["Al", "4i", 0.1566, 0, 0.6457], ["O", "4i", 0.0979, 0, 0.3662], ["O", "8j", 0.226, 0.3735, 0.2387]], "relaxed_in": "r²SCAN", "starting_structure": "a calculated one from the Materials Project"}, "ground_state": {"method": "r²SCAN", "program": "dft", "energy_above_hull_meV_per_atom": 0, "magnetic_order": "none"}, "notes_on_the_results": {"notes": ["The remaining notes are on the crystal's structure and ground state.", "Learned potentials relaxed some other structures of this formula and put them higher, and DFT didn't calculate them, so one may still be lower."]}, "run_times": {"this_property": ["HSE06 single point (14 atoms, 12 k-points): 6 s on 16 vCPUs (AMD EPYC).", "HSE06 DFPT permittivity and Born charges with their ground state (14 atoms, 12 k-points, further k-points of its own for the field's response): 26 s on 16 vCPUs (AMD EPYC).", "Together these used 8.5 vCPU-minutes."]}}